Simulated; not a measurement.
{"formula": "LuAgSi", "space_group": "P-62m", "property": "Seebeck coefficient against doping and temperature", "of": {"carriers": "holes"}, "method": {"name": "Boltzmann equation at a constant relaxation time, on r²SCAN's bands with spin–orbit coupling", "program": "The DFT code and BoltzTraP2 26.3.1", "known_error": "In our tests on six undoped semimetals at 300 K, it had the wrong sign in four, and missed the measured coefficients by 9 to 177 μV/K. In later tests with the DFT code on ScAs and WSi₂, whose bands overlap by over 1 eV, it had the right signs, and missed their small coefficients by up to 7 μV/K. Our only test on a doped crystal whose bands overlap by over 0.1 eV in r²SCAN was Cu₃SbSe₄, which is really a semiconductor, and there it missed measured coefficients by up to 340 μV/K."}, "notes": ["BoltzTraP2 interpolated the bands from 586 k-points that symmetry leaves distinct, and misses further points near the edges by about 2 meV.", "Each mass is that of one parabolic band with as many holes and the same conductivity or Seebeck coefficient. Those are of the holes alone, and count the undoped crystal's own among them.", "The values without an axis are for grains of all orientations side by side.", "While one sign of carrier conducts, the coefficient depends on how the relaxation time changes with energy, and not on its length. The second set of values has scattering in proportion to the density of states, which in doped crystals missed measurements by more, nearly always falling short, and sometimes had the wrong sign. Among undoped semimetals it had the measured sign in CoSi, NbP, NbAs, TaAs and ScAs, but on r²SCAN's bands not in Fe₂VAl.", "Doping only moves the Fermi level in the static crystal's bands, which is crude at 10²¹ per cm³. Phonon drag and polarons are left out, and whether the crystal can be so doped or so heated isn't calculated."], "caution": "Some of these results are doubtful; see the notes after them.", "structure": {"cell": {"a": 6.908, "c": 4.108}, "sites": [["Lu", "3f", 0.4188, 0, 0], ["Ag", "3g", 0.7488, 0, 0.5], ["Si", "1a", 0, 0, 0], ["Si", "2d", "1/3", "2/3", 0.5]], "relaxed_in": "r²SCAN", "starting_structure": "a calculated one from the Materials Project"}, "values": {"net_doping_per_cm3": [1e+18, 1e+19, 1e+20, 1e+21], "seebeck_coefficient_microvolt_per_K": {"300 K": [-12, -12, -11, 23], "600 K": [-11, -11, -8, 36], "900 K": [-3, -2, 2, 45]}, "seebeck_coefficient_with_scattering_by_density_of_states_microvolt_per_K": {"300 K": [-18, -18, -17, 17], "600 K": [-25, -24, -22, 19], "900 K": [-23, -23, -21, 12]}, "seebeck_coefficient_by_axis_microvolt_per_K": {"a": {"300 K": [-5, -5, -4, 26], "600 K": [6, 6, 8, 47], "900 K": [18, 19, 23, 62]}, "c": {"300 K": [-18, -18, -16, 20], "600 K": [-22, -22, -19, 26], "900 K": [-17, -17, -14, 30]}}, "conductivity_over_relaxation_time_1e18_per_ohm_m_s": {"300 K": [49, 49, 48, 49], "600 K": [51, 51, 51, 55], "900 K": [55, 55, 55, 61]}, "conductivity_over_relaxation_time_by_axis_1e18_per_ohm_m_s": {"a": {"300 K": [31, 31, 30, 34], "600 K": [32, 32, 32, 38], "900 K": [34, 34, 35, 43]}, "c": {"300 K": [85, 84, 82, 78], "600 K": [90, 90, 88, 88], "900 K": [98, 98, 96, 99]}}, "undoped_seebeck_coefficient_microvolt_per_K": {"300 K": -12, "600 K": -11, "900 K": -3}, "undoped_seebeck_coefficient_with_scattering_by_density_of_states_microvolt_per_K": {"300 K": -18, "600 K": -25, "900 K": -23}, "undoped_seebeck_coefficient_by_axis_microvolt_per_K": {"a": {"300 K": -5, "600 K": 5, "900 K": 18}, "c": {"300 K": -18, "600 K": -22, "900 K": -17}}, "undoped_conductivity_over_relaxation_time_1e18_per_ohm_m_s": {"300 K": 49, "600 K": 51, "900 K": 55}, "undoped_conductivity_over_relaxation_time_by_axis_1e18_per_ohm_m_s": {"a": {"300 K": 31, "600 K": 32, "900 K": 34}, "c": {"300 K": 85, "600 K": 90, "900 K": 98}}, "undoped_carriers_of_each_sign_per_cm3": {"300 K": 3.4e+20, "600 K": 4e+20, "900 K": 4.9e+20}, "fermi_level_below_the_valence_band_top_eV": {"300 K": [0.17, 0.17, 0.19, 0.31], "600 K": [0.17, 0.17, 0.18, 0.31], "900 K": [0.17, 0.17, 0.18, 0.3]}, "conductivity_mass_in_electron_masses": {"300 K": [0.58, 0.58, 0.59, 0.66], "600 K": [0.61, 0.61, 0.61, 0.66], "900 K": [0.63, 0.63, 0.64, 0.68]}, "seebeck_mass_in_electron_masses": {"300 K": [1.1, 1.1, 1.1, 1.5], "600 K": [1.2, 1.2, 1.2, 1.5], "900 K": [1.3, 1.3, 1.3, 1.5]}, "highest_power_factor_over_relaxation_time_1e10_W_per_m_K2_s": {"300 K": 2.5, "600 K": 7.1, "900 K": 12}, "doping_at_that_power_factor_per_cm3": {"300 K": 1e+21, "600 K": 1e+21, "900 K": 1e+21}, "seebeck_coefficient_at_that_power_factor_microvolt_per_K": {"300 K": 23, "600 K": 36, "900 K": 45}, "overlap_of_these_bands_eV": 0.34}, "ground_state": {"method": "r²SCAN", "program": "dft", "energy_above_hull_meV_per_atom": 0, "magnetic_order": "none"}, "notes_on_the_results": {"notes": ["The undoped crystal's own electrons and holes change the coefficient by 10 μV/K or more up to 10²¹ per cm³ at 300 K, up to 10²¹ at 600 K and up to 10²¹ at 900 K, and the second set's often at heavier doping and lower temperature too. Those values, of which some even have their sign reversed, hang on the overlap, and on giving electrons and holes the same relaxation time. r²SCAN can close a real gap. HSE06 gives these bands no gap.", "The bands have an overlap of 0.34 eV, against an overlap of 0.33 eV without spin–orbit coupling. A narrow gap or an overlap can change much with the method, and these results with it.", "Within 0.3 eV of their top, the valence bands have maxima at Γ (one valley), at a point near k = (0, 0, 0.1) (2 valleys) and at Γ (one valley, 0.03 eV lower). Here k is in the reciprocal axes of the conventional cell. Valleys with a barrier of under 15 meV between them count as one.", "If the real crystal has a gap, even HSE06 may leave it too narrow or closed, since the structure was relaxed without one, which can move the bonds that set it.", "The undoped values hang on the overlap, and the coefficient above all on the assumption that electrons and holes have the same relaxation time.", "The highest power factor is sought among the dopings of 10¹⁷ to 10²¹ per cm³ that give the coefficient the carriers' own sign, and leave the Fermi level within 0.5 eV of the overlap. At 300, 600 and 900 K it is still rising at one of those limits. At 300, 600 and 900 K its coefficient is under 100 μV/K in size, so the carriers' own conduction of heat would leave a poor thermoelectric.", "The remaining notes are on the crystal's structure and ground state.", "Learned potentials relaxed some other structures of this formula and put them higher, and DFT didn't calculate them, so one may still be lower."]}, "run_times": {"this_property": ["r²SCAN+SOC single point with band energies, 4 runs (9 atoms, 360 k-points): from 23 s (bands at 35 k-points) to 1.8 min (bands at 240 k-points) on 16 vCPUs (Intel Xeon), summing to 4.8 min.", "BoltzTraP2, band interpolation and Boltzmann transport (9 atoms, 20 bands, 586 irreducible k-points): 27 s on 4 vCPUs (AMD EPYC).", "BoltzTraP2, band interpolation and search for valleys (9 atoms, 20 bands, 586 irreducible k-points): 19 s on 4 vCPUs (AMD EPYC).", "Together these used 79 vCPU-minutes."]}}